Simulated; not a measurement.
{"formula": "NaBaAg2Te4", "space_group": "I4mm", "property": "relaxed structure and formation energy", "method": {"name": "r²SCAN+rVV10", "program": "dft"}, "notes": ["A learned potential took the relaxation's first steps, and DFT finished it. No distortion of lower symmetry was looked for, except any that an order of spins or orbitals brings, so the crystal may be unstable against one.", "The values with spin–orbit coupling rest on a further run, with no atom moved. All the others leave it out.", "The hull is built from a list of measured and predicted phases of these elements, in the same method. Most of those were relaxed by a learned potential and then loosely by DFT, which in a few left the potential's cell as it was.", "In our tests the cohesive energies of 22 transition metals missed by 0.4 eV per atom on average, and a compound carries its elements' errors in proportion.", "The states at the Fermi level are averaged over about 0.1 eV.", "A label such as Te1 counts that element's sites, in the structure's order.", "The formation energy is relative to bcc Na, fcc Ag, bcc Ba and trigonal Te.", "Our list of phases has no other structure of this formula, so none was compared."], "structure": {"cell": {"a": 4.482, "c": 23.122}, "sites": [["Na", "2a", 0, 0, 0], ["Ag", "4b", 0, 0.5, 0.1193], ["Ba", "2a", 0, 0, 0.7591], ["Te", "2a", 0, 0, 0.202], ["Te", "2a", 0, 0, 0.5437], ["Te", "4b", 0, 0.5, 0.3809]], "relaxed_in": "r²SCAN+rVV10", "before_relaxation": {"source": "a calculated one, made by putting other elements into a structure from the Materials Project or the Crystallography Open Database and relaxing it with the learned potential PET-OMat", "space_group": "I4mm", "cell": {"a": 4.534, "c": 23.449}, "sites": [["Na", "2a", 0, 0, 0], ["Ag", "4b", 0, 0.5, 0.1186], ["Ba", "2a", 0, 0, 0.759], ["Te", "2a", 0, 0, 0.2003], ["Te", "2a", 0, 0, 0.5433], ["Te", "4b", 0, 0.5, 0.3799]]}}, "values": {"formation_energy_eV_per_atom": -0.796, "energy_above_hull_meV_per_atom": 11, "cohesive_energy_eV_per_atom": 3.26, "band_gap_eV": 0.0, "states_at_fermi_level_per_eV_per_atom": 0.21, "unenhanced_sommerfeld_coefficient_mJ_per_K2_per_mol_of_atoms": 0.5, "density_g_per_cm3": 6.34, "volume_Å3_per_atom": 29.03, "magnetic_order": "none", "formation_energy_with_spin_orbit_eV_per_atom": -0.792, "band_gap_with_spin_orbit_eV": 0.0, "dimensions_of_bonding": 3, "is_polar": true, "nearest_neighbours_Å": {"Ag–Te": 2.84, "Te–Te": 3.17, "Na–Te": 3.33, "Ba–Te": 3.43}, "neighbours": {"Na": "8 Te (4 at 3.33 and 4 at 3.55 Å) and 4 Ag at 3.55 Å", "Ag": "4 Te (2 at 2.84 and 2 at 2.95 Å), 4 Ag at 3.17 Å and 2 Na at 3.55 Å [AgTe₄ tetrahedron, angles 99 to 114°]", "Ba": "8 Te (4 at 3.43 and 4 at 3.60 Å)", "Te1": "4 Ag at 2.95 Å and 4 Ba at 3.43 Å", "Te2": "4 Ag at 2.84 Å and 4 Na at 3.33 Å", "Te3": "4 Te at 3.17 Å, 2 Na at 3.55 Å and 2 Ba at 3.60 Å"}, "shortest_distances_of_other_pairs_Å": {"Ag–Ba": 3.93}, "lowest_mixture_of_other_formulas": [{"formula": "NaBa6Ag3Te14", "space_group": "P6_3/mcm", "share_of_atoms": 0.5, "formation_energy_eV_per_atom": -1.19, "structure_is_by_analogy": true}, {"formula": "NaAgTe", "space_group": "P4/nmm", "share_of_atoms": 0.237, "formation_energy_eV_per_atom": -0.638, "structure_is_by_analogy": true}, {"formula": "Ag2Te", "space_group": "P2_1/c", "share_of_atoms": 0.163, "formation_energy_eV_per_atom": -0.081, "structure_is_from": "the Materials Project"}, {"formula": "NaTe3", "space_group": "P-3c1", "share_of_atoms": 0.1, "formation_energy_eV_per_atom": -0.471, "structure_is_from": "the Materials Project"}], "energy_above_that_mixture_meV_per_atom": 11}, "notes_on_the_results": {"notes": ["Through its 8 Te, Na shares faces with 4 Na and 1 Ba, edges with 4 Ag, and corners with 4 Na, 8 Ag and 4 Ba. Through its 4 Te, Ag shares edges with 2 Na, 4 Ag and 2 Ba, and corners with 4 Na, 4 Ag (Ag–Te–Ag 99 to 104°) and 4 Ba. Through its 8 Te, Ba shares faces with 1 Na and 4 Ba, edges with 4 Ag, and corners with 4 Na, 8 Ag and 4 Ba.", "No lower state came from starting with parallel spins."], "on_the_method": {"known_error": "On compounds with a large volume per atom in our tests, it missed measured formation enthalpies by 0.06 eV per atom and volumes by 1.7% on average. Its competing phases and elements may have used any of our builds. Put on one zero, their energies agreed within 0.13 meV per atom in nine of ten, but about one magnetic run in fifty ended in another state."}}, "run_times": {"relaxation_and_ground_state": ["r²SCAN+rVV10 single point, 4 runs (8 atoms): from 7 s (49 k-points, spin-polarised) to 12 s (128 k-points, spin-polarised, light settings) on 4 vCPUs (AMD EPYC), summing to 36 s.", "r²SCAN+rVV10 relaxation, 2 runs (8 atoms): 15 s (512 k-points, 5 steps) and 27 s (243 k-points, 6 steps) on 16 vCPUs.", "r²SCAN+rVV10 single point with band energies (8 atoms, 243 k-points, bands at 127 k-points): 11 s on 16 vCPUs (Intel Xeon).", "r²SCAN+rVV10 single point with density of states (8 atoms, 147 k-points, 1,176-point k-mesh for the density of states): 15 s on 16 vCPUs (Intel Xeon).", "r²SCAN+rVV10+SOC single point with density of states (8 atoms, 147 k-points, 1,176-point k-mesh for the density of states): 58 s on 16 vCPUs (Intel Xeon).", "Together these used 36 vCPU-minutes."]}}